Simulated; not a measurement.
{"formula": "Rb3Au3Sb2", "space_group": "R-3m", "property": "Seebeck coefficient against doping and temperature", "of": {"carriers": "holes"}, "method": {"name": "Boltzmann equation at a constant relaxation time, on r²SCAN's bands with spin–orbit coupling and without rVV10", "program": "The DFT code and BoltzTraP2 26.3.1", "known_error": "In our only tests with gaps over 1 eV in r²SCAN, on three oxides and TiCoSb, whose gaps reach 2.2 eV, it fell short of all 14 measured coefficients, typically by a third."}, "notes": ["BoltzTraP2 interpolated the bands from 223 k-points that symmetry leaves distinct, and misses further points near the edges by about 1 meV.", "Each mass is that of one parabolic band with as many holes and the same conductivity or Seebeck coefficient.", "The values without an axis are for grains of all orientations side by side.", "While one sign of carrier conducts, the coefficient depends on how the relaxation time changes with energy, and not on its length. The second set of values has scattering in proportion to the density of states, which in doped crystals missed measurements by more, nearly always falling short, and sometimes had the wrong sign.", "The highest power factor is sought among the dopings of 10¹⁷ to 10²¹ per cm³ that give the coefficient the carriers' own sign, and leave the Fermi level within 0.5 eV of the gap.", "Doping only moves the Fermi level in the static crystal's bands, which is crude at 10²¹ per cm³. Phonon drag and polarons are left out, and whether the crystal can be so doped or so heated isn't calculated.", "The remaining notes are on the crystal's structure and ground state.", "The gap in r²SCAN+rVV10 is typically 20 to 30% too narrow, by our tests."], "caution": "Some of these results are doubtful; see the notes after them.", "structure": {"cell": {"a": 6.406, "c": 21.78}, "sites": [["Rb", "3a", 0, 0, 0], ["Rb", "6c", 0, 0, 0.4198], ["Au", "9d", 0.5, 0, 0.5], ["Sb", "6c", 0, 0, 0.255]], "relaxed_in": "r²SCAN+rVV10", "starting_structure": "a measured one from the Crystallography Open Database"}, "values": {"net_doping_per_cm3": [1e+18, 1e+19, 1e+20, 1e+21], "seebeck_coefficient_microvolt_per_K": {"300 K": [613, 415, 221, 54], "600 K": [684, 486, 289, 105], "900 K": [705, 530, 332, 143]}, "seebeck_coefficient_with_scattering_by_density_of_states_microvolt_per_K": {"300 K": [573, 376, 185, 29], "600 K": [647, 449, 252, 64], "900 K": [463, 487, 291, 98]}, "seebeck_coefficient_by_axis_microvolt_per_K": {"a": {"300 K": [620, 422, 228, 58], "600 K": [691, 493, 296, 109], "900 K": [695, 535, 338, 147]}, "c": {"300 K": [607, 409, 214, 48], "600 K": [677, 479, 282, 99], "900 K": [716, 523, 326, 138]}}, "conductivity_over_relaxation_time_1e18_per_ohm_m_s": {"300 K": [0.044, 0.44, 4.3, 32], "600 K": [0.035, 0.34, 3.4, 26], "900 K": [0.027, 0.27, 2.6, 22]}, "conductivity_over_relaxation_time_by_axis_1e18_per_ohm_m_s": {"a": {"300 K": [0.032, 0.32, 3.2, 26], "600 K": [0.027, 0.27, 2.6, 21], "900 K": [0.022, 0.21, 2.1, 18]}, "c": {"300 K": [0.068, 0.68, 6.5, 44], "600 K": [0.05, 0.5, 4.8, 36], "900 K": [0.038, 0.38, 3.7, 29]}}, "undoped_seebeck_coefficient_microvolt_per_K": {"900 K": -317}, "undoped_seebeck_coefficient_with_scattering_by_density_of_states_microvolt_per_K": {"900 K": -645}, "undoped_seebeck_coefficient_by_axis_microvolt_per_K": {"a": {"900 K": -475}, "c": {"900 K": 312}}, "undoped_conductivity_over_relaxation_time_1e18_per_ohm_m_s": {"900 K": 0.0069}, "undoped_conductivity_over_relaxation_time_by_axis_1e18_per_ohm_m_s": {"a": {"900 K": 0.0082}, "c": {"900 K": 0.0041}}, "undoped_carriers_of_each_sign_per_cm3": {"900 K": 7.1e+16}, "fermi_level_below_the_valence_band_top_eV": {"300 K": [-0.13, -0.07, 0.0, 0.12], "600 K": [-0.31, -0.19, -0.06, 0.1], "900 K": [-0.51, -0.33, -0.15, 0.06]}, "conductivity_mass_in_electron_masses": {"300 K": [0.64, 0.64, 0.66, 0.89], "600 K": [0.82, 0.82, 0.84, 1.1], "900 K": [1.1, 1.1, 1.1, 1.3]}, "seebeck_mass_in_electron_masses": {"300 K": [2.5, 2.5, 2.5, 1.8], "600 K": [2.2, 2.2, 2.2, 1.9], "900 K": [2.1, 2.0, 2.0, 1.9]}, "highest_power_factor_over_relaxation_time_1e10_W_per_m_K2_s": {"300 K": 23, "600 K": 37, "900 K": 47}, "doping_at_that_power_factor_per_cm3": {"300 K": 2e+20, "600 K": 4e+20, "900 K": 6e+20}, "seebeck_coefficient_at_that_power_factor_microvolt_per_K": {"300 K": 168, "600 K": 180, "900 K": 185}, "gap_of_these_bands_eV": 1.22}, "ground_state": {"method": "r²SCAN+rVV10", "program": "dft", "energy_above_hull_meV_per_atom": 0, "magnetic_order": "none"}, "notes_on_the_results": {"notes": ["The undoped crystal's own electrons and holes change the coefficient by 10 μV/K or more up to 10¹⁸ per cm³ at 900 K, and the second set's often at heavier doping and lower temperature too. Those values hang on the gap, and on giving electrons and holes the same relaxation time. r²SCAN usually makes a gap too narrow. HSE06 gives these bands a gap of 1.46 eV.", "The bands have a gap of 1.22 eV, against a gap of 1.31 eV without spin–orbit coupling.", "Within 0.3 eV of their top, the valence bands have maxima at the zone-boundary point k = (0, 0.5, 1) (3 valleys), at the zone-boundary point k = (0, 0, 1.5) (one valley, 0.12 eV lower) and at a point near k = (0.22, 0.24, 1.49) (6 valleys, 0.23 eV lower). Here k is in the reciprocal axes of the conventional cell. Valleys with a barrier of under 15 meV between them count as one.", "The undoped values hang on the gap, and the coefficient above all on the assumption that electrons and holes have the same relaxation time. At 900 K they hold only for a perfect crystal, since a real one's defects can outnumber so few carriers. At 300 and 600 K the gap is too wide for the sums to give them."]}, "run_times": {"this_property": ["r²SCAN single point, 2 runs (8 atoms): 7 s (50 k-points) and 18 s (196 k-points) on 4 vCPUs.", "r²SCAN single point with band energies, 2 runs (8 atoms, 50 k-points): 14 s (bands at 49 k-points) and 19 s (bands at 35 k-points) on 4 vCPUs.", "r²SCAN+SOC single point with band energies, 3 runs (8 atoms, 50 k-points): from 9 s (bands at 28 k-points) to 38 s (bands at 120 k-points) on 16 vCPUs (AMD EPYC), summing to 77 s.", "BoltzTraP2, band interpolation and Boltzmann transport (8 atoms, 8 bands, 223 irreducible k-points): 5 s on 4 vCPUs (AMD EPYC).", "BoltzTraP2, band interpolation and search for valleys (8 atoms, 8 bands, 223 irreducible k-points): 3 s on 4 vCPUs (AMD EPYC).", "Together these used 25 vCPU-minutes."]}}